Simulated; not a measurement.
{"material": "amorphous Si₀.₉B₀.₁O₁.₉₅ on 3C-SiC", "family": "amorphous insulators on silicon, germanium and other cubic channels", "design": {"channel": "3C-SiC", "host": "Si", "guest": "B", "share": 0.1, "nitrogen": 0}, "what": "one periodic stack of amorphous Si₀.₉B₀.₁O₁.₉₅ and 3C-SiC(001), with two interfaces", "formula": "B4C60O88Si101", "method": "A stack is periodic, with two abrupt interfaces on 3C-SiC(001), and has no native oxide, interlayer, hydrogen or fixed charge. Both of the channel's faces end in Si. The insulator has just enough extra anions to take the electrons of the faces' cut bonds. The insulator was melted and quenched between the faces by the learned potential PET-MAD, with every mass set to 25 u, under restraints that keep the channel whole, its back bonds free of anions, the anions apart and the film unpolarised. Then r²SCAN relaxed it for up to about eight steps at one k-point, with the channel's inner planes held, and lined up the two sides by the potentials at their atoms. The insulator's edges are medians over 6 cells of the glass alone, which PET-MAD quenched and r²SCAN relaxed. They are from PBE0 with 1/ε∞ of exact exchange, in one snapshot of PET-MAD's zero-point and 300 K vibrations. The channel's edges are HSE06's at r²SCAN's lattice, with the valence edge raised as spin–orbit coupling raises r²SCAN's. The code is our DFT code, but for the channel's lattice and spin–orbit shift and the glass's ε∞, which are VASP's.", "check_against_measurements": {"summary": "This method failed its check, against internal photoemission from one group on 12 channels and photoemission from seven groups on silicon. Between channels, a change in the insulator's conduction edge over the channel's valence edge was 0.68 eV off (root mean square), where 0.5 was allowed and predicting no change gives 0.70. A change of insulator was 0.69 eV off for electrons, against 0.64, and 0.87 for holes, against 0.92. Without silica, both were about twice as far off as predicting no change. Against internal photoemission, the conduction edges of insulators other than silica lay 0.5 eV too low on silicon, on average, and 0.5 eV too high on germanium. Barriers for holes were 0.7 eV too high on average, and Al₂O₃'s and HfO₂'s on silicon 0.9 to 2.3 eV too high. Nine of the alloy channels weren't compared, SiGe among them. The channel's gap, which the barrier for electrons subtracts, is unchecked, as are the density, the permittivity and the bonds.", "properties": {}}, "caveats": ["The potential feels no long-range field, and it sets where the ions near the interface end up, and so the interface's dipole. Melting eight pairs again in r²SCAN moved their mean barriers by up to 0.7 eV, and the standard errors leave that out.", "A stack has a gap if r²SCAN gives it over 0.3 eV at its one k-point. The others are averaged in, and the mean is unsound if they are the majority.", "By our own rule, a cell is partly crystallised if its cations' strongest Bragg peak is over half a perfect crystal's. Glassy ones have 0.15 to 0.4 of it, and some lie between.", "The hybrid's gaps of these glasses can miss those of real films by about 2 eV either way. Silica's is 9.9 eV against a measured 8.9 (Afanas'ev and Stesmans, 2000)."], "against_photoemission": "This very pair wasn't compared. In the check's SiO₂ on 3C-SiC, the insulator's conduction edge over the channel's valence edge is within 0.1 eV of one group's measured value, and the barrier for holes is 1.09 eV above what follows from that group's gap of the insulator. This design may miss by another amount.", "this_stack": {"electron_barrier_ev": 3.77, "hole_barrier_ev": 4.029, "r2scan_gap_at_one_k_point_ev": 2.481}, "mean_of_all_stacks": {"electron_barrier_ev": 3.853, "hole_barrier_ev": 3.946, "percent_with_a_gap": 100.0}, "partly_crystallised": false, "strongest_bragg_peak_of_the_cations": 0.282, "mean_atom_of_the_channel_faces": {"bonds_to_insulator_anions": 2.05, "bonds_to_insulator_cations": 0.0, "bonds_along_the_face": 0.0, "share_with_under_four_bonds": 0.05}, "largest_force_left_ev_angstrom": 0.058, "quench_ps": 13.8, "structure_from_learned_potential": {"lattice_angstrom": [[8.708, 4.354, 0.0], [-4.354, 8.708, 0.0], [0.0, 0.0, 31.897]], "sites_fractional": [["Si", 0.9931, 0.9962, 0.4078], ["Si", 0.2983, 0.1097, 0.4192], ["Si", 0.1969, 0.3962, 0.4101], ["Si", 0.4887, 0.4956, 0.4077], ["Si", 0.4104, 0.8054, 0.4077], ["Si", 0.7007, 0.8999, 0.4076], ["Si", 0.6085, 0.1994, 0.4069], ["Si", 0.8997, 0.2994, 0.4081], ["Si", 0.7735, 0.5915, 0.4094], ["Si", 0.1312, 0.7102, 0.405], ["C", 0.2493, 0.248, 0.3776], ["C", 0.3507, 0.9552, 0.3777], ["C", 0.4483, 0.6502, 0.3748], ["C", 0.549, 0.3496, 0.3746], ["C", 0.6551, 0.0485, 0.3738], ["C", 0.747, 0.7458, 0.3754], ["C", 0.8457, 0.4507, 0.3757], ["C", 0.949, 0.1492, 0.3748], ["C", 0.0465, 0.8448, 0.3752], ["C", 0.1476, 0.5489, 0.3768], ["Si", 0.1018, 0.1991, 0.3422], ["Si", 0.204, 0.9036, 0.3419], ["Si", 0.3008, 0.6001, 0.3405], ["Si", 0.3978, 0.297, 0.342], ["Si", 0.4991, 0.0018, 0.342], ["Si", 0.5981, 0.6993, 0.3405], ["Si", 0.6976, 0.3995, 0.3407], ["Si", 0.8013, 0.0999, 0.3404], ["Si", 0.897, 0.7957, 0.341], ["Si", 0.9963, 0.5008, 0.3416], ["C", 0.15, 0.05, 0.3071], ["C", 0.45, 0.15, 0.3071], ["C", 0.35, 0.45, 0.3071], ["C", 0.65, 0.55, 0.3071], ["C", 0.55, 0.85, 0.3071], ["C", 0.85, 0.95, 0.3071], ["C", 0.75, 0.25, 0.3071], ["C", 0.05, 0.35, 0.3071], ["C", 0.95, 0.65, 0.3071], ["C", 0.25, 0.75, 0.3071], ["Si", 0.0, 0.0, 0.273], ["Si", 0.3, 0.1, 0.273], ["Si", 0.2, 0.4, 0.273], ["Si", 0.5, 0.5, 0.273], ["Si", 0.4, 0.8, 0.273], ["Si", 0.7, 0.9, 0.273], ["Si", 0.6, 0.2, 0.273], ["Si", 0.9, 0.3, 0.273], ["Si", 0.8, 0.6, 0.273], ["Si", 0.1, 0.7, 0.273], ["C", 0.25, 0.25, 0.2389], ["C", 0.35, 0.95, 0.2389], ["C", 0.45, 0.65, 0.2389], ["C", 0.55, 0.35, 0.2389], ["C", 0.65, 0.05, 0.2389], ["C", 0.75, 0.75, 0.2389], ["C", 0.85, 0.45, 0.2389], ["C", 0.95, 0.15, 0.2389], ["C", 0.05, 0.85, 0.2389], ["C", 0.15, 0.55, 0.2389], ["Si", 0.1, 0.2, 0.2048], ["Si", 0.2, 0.9, 0.2048], ["Si", 0.3, 0.6, 0.2048], ["Si", 0.4, 0.3, 0.2048], ["Si", 0.5, 1.0, 0.2048], ["Si", 0.6, 0.7, 0.2048], ["Si", 0.7, 0.4, 0.2048], ["Si", 0.8, 0.1, 0.2048], ["Si", 0.9, 0.8, 0.2048], ["Si", 1.0, 0.5, 0.2048], ["C", 0.15, 0.05, 0.1706], ["C", 0.45, 0.15, 0.1706], ["C", 0.35, 0.45, 0.1706], ["C", 0.65, 0.55, 0.1706], ["C", 0.55, 0.85, 0.1706], ["C", 0.85, 0.95, 0.1706], ["C", 0.75, 0.25, 0.1706], ["C", 0.05, 0.35, 0.1706], ["C", 0.95, 0.65, 0.1706], ["C", 0.25, 0.75, 0.1706], ["Si", 0.0, 0.0, 0.1365], ["Si", 0.3, 0.1, 0.1365], ["Si", 0.2, 0.4, 0.1365], ["Si", 0.5, 0.5, 0.1365], ["Si", 0.4, 0.8, 0.1365], ["Si", 0.7, 0.9, 0.1365], ["Si", 0.6, 0.2, 0.1365], ["Si", 0.9, 0.3, 0.1365], ["Si", 0.8, 0.6, 0.1365], ["Si", 0.1, 0.7, 0.1365], ["C", 0.25, 0.25, 0.1024], ["C", 0.35, 0.95, 0.1024], ["C", 0.45, 0.65, 0.1024], ["C", 0.55, 0.35, 0.1024], ["C", 0.65, 0.05, 0.1024], ["C", 0.75, 0.75, 0.1024], ["C", 0.85, 0.45, 0.1024], ["C", 0.95, 0.15, 0.1024], ["C", 0.05, 0.85, 0.1024], ["C", 0.15, 0.55, 0.1024], ["Si", 0.0964, 0.1982, 0.0673], ["Si", 0.1991, 0.8997, 0.0686], ["Si", 0.2999, 0.5992, 0.0698], ["Si", 0.4022, 0.2987, 0.0671], ["Si", 0.4994, 0.0079, 0.0675], ["Si", 0.5977, 0.7048, 0.07], ["Si", 0.6988, 0.3999, 0.0666], ["Si", 0.8009, 0.1051, 0.0656], ["Si", 0.9002, 0.8003, 0.0698], ["Si", 0.9988, 0.499, 0.0695], ["C", 0.1448, 0.0452, 0.0319], ["C", 0.454, 0.1544, 0.0308], ["C", 0.3466, 0.4521, 0.0359], ["C", 0.6455, 0.56, 0.0357], ["C", 0.547, 0.8527, 0.0361], ["C", 0.8529, 0.9452, 0.0341], ["C", 0.7509, 0.2555, 0.0273], ["C", 0.0471, 0.3524, 0.0345], ["C", 0.9472, 0.6513, 0.0357], ["C", 0.2501, 0.7472, 0.0361], ["Si", 0.0064, 0.9619, 0.998], ["Si", 0.3007, 0.0998, 0.0012], ["Si", 0.2011, 0.3941, 0.0024], ["Si", 0.492, 0.5126, 0.0035], ["Si", 0.3964, 0.805, 0.0028], ["Si", 0.6936, 0.9104, 0.0047], ["Si", 0.6027, 0.2131, 0.9843], ["Si", 0.8976, 0.335, 0.9974], ["Si", 0.7922, 0.6128, 0.0037], ["Si", 0.1059, 0.6808, 0.0038], ["O", 0.8473, 0.9454, 0.4315], ["O", 0.4178, 0.7624, 0.5617], ["O", 0.1103, 0.0623, 0.5225], ["Si", 0.4171, 0.6835, 0.878], ["O", 0.5329, 0.774, 0.9063], ["O", 0.6068, 0.385, 0.8554], ["O", 0.7383, 0.0977, 0.5948], ["Si", 0.6289, 0.5536, 0.7262], ["O", 0.1386, 0.3527, 0.9008], ["Si", 0.7614, 0.5138, 0.5607], ["O", 0.9964, 0.7342, 0.6496], ["O", 0.7311, 0.7657, 0.9729], ["Si", 0.5508, 0.258, 0.8859], ["Si", 0.2621, 0.1232, 0.5138], ["O", 0.1516, 0.5396, 0.9782], ["O", 0.4748, 0.9888, 0.6036], ["O", 0.4266, 0.9871, 0.7905], ["Si", 0.2826, 0.4119, 0.8834], ["O", 0.9932, 0.8183, 0.7313], ["Si", 0.3735, 0.4961, 0.6686], ["O", 0.7539, 0.2508, 0.4318], ["O", 0.2631, 0.1322, 0.6421], ["O", 0.0712, 0.9831, 0.6721], ["B", 0.0492, 0.1308, 0.795], ["O", 0.6764, 0.7131, 0.7248], ["Si", 0.7735, 0.1147, 0.7607], ["O", 0.605, 0.5673, 0.5658], ["O", 0.8214, 0.5646, 0.5146], ["O", 0.6089, 0.4993, 0.7743], ["O", 0.7843, 0.574, 0.8303], ["O", 0.0708, 0.707, 0.5714], ["Si", 0.282, 0.9707, 0.7652], ["O", 0.3468, 0.9485, 0.9776], ["Si", 0.1304, 0.4717, 0.722], ["O", 0.233, 0.3758, 0.7493], ["O", 0.2644, 0.7528, 0.433], ["O", 0.2862, 0.0488, 0.7205], ["O", 0.2726, 0.5266, 0.5473], ["O", 0.849, 0.5819, 0.5984], ["O", 0.248, 0.2483, 0.9784], ["O", 0.8071, 0.2016, 0.7189], ["O", 0.3435, 0.4519, 0.4325], ["O", 0.5472, 0.121, 0.8559], ["O", 0.8396, 0.482, 0.9767], ["O", 0.2607, 0.4454, 0.8335], ["O", 0.3993, 0.5537, 0.6216], ["Si", 0.2347, 0.0082, 0.6739], ["Si", 0.9294, 0.9922, 0.9055], ["O", 0.6282, 0.9199, 0.5403], ["O", 0.0482, 0.8972, 0.8857], ["O", 0.6261, 0.2226, 0.9298], ["Si", 0.2103, 0.3774, 0.5661], ["O", 0.6371, 0.1782, 0.7824], ["B", 0.9908, 0.0902, 0.5419], ["O", 0.2876, 0.2521, 0.5446], ["O", 0.025, 0.6306, 0.8765], ["O", 0.85, 0.2931, 0.6426], ["O", 0.2514, 0.8081, 0.758], ["O", 0.4458, 0.6592, 0.9797], ["O", 0.2208, 0.5385, 0.6848], ["O", 0.0542, 0.4304, 0.5535], ["Si", 0.1157, 0.5836, 0.5409], ["Si", 0.8729, 0.5624, 0.8732], ["O", 0.5564, 0.9367, 0.6872], ["O", 0.7722, 0.6379, 0.9069], ["Si", 0.6958, 0.7779, 0.9177], ["O", 0.538, 0.3784, 0.9784], ["O", 0.63, 0.5436, 0.4331], ["O", 0.0447, 0.3531, 0.4326], ["O", 0.2746, 0.1805, 0.4672], ["B", 0.9188, 0.6021, 0.4863], ["O", 0.3898, 0.2917, 0.8942], ["Si", 0.8354, 0.2335, 0.5958], ["O", 0.78, 0.9114, 0.9018], ["Si", 0.9849, 0.2923, 0.9052], ["O", 0.739, 0.458, 0.7015], ["O", 0.1373, 0.0293, 0.4296], ["O", 0.0606, 0.8147, 0.977], ["O", 0.5602, 0.7515, 0.6293], ["O", 0.1454, 0.0296, 0.7889], ["O", 0.5561, 0.8485, 0.4323], ["Si", 0.9704, 0.857, 0.6828], ["O", 0.4835, 0.5483, 0.7023], ["O", 0.0815, 0.5859, 0.7554], ["O", 0.3185, 0.8731, 0.6581], ["O", 0.3508, 0.5519, 0.9028], ["O", 0.7665, 0.3497, 0.5657], ["Si", 0.6897, 0.8718, 0.7105], ["O", 0.7272, 0.9582, 0.7518], ["Si", 0.0966, 0.747, 0.7642], ["Si", 0.4934, 0.6524, 0.5928], ["O", 0.6492, 0.0396, 0.9776], ["O", 0.8429, 0.8469, 0.5884], ["O", 0.8123, 0.8981, 0.6773], ["O", 0.2763, 0.7671, 0.8648], ["O", 0.8761, 0.0214, 0.5281], ["O", 0.8833, 0.4033, 0.8851], ["O", 0.9596, 0.2737, 0.955], ["Si", 0.4695, 0.9215, 0.5567], ["O", 0.3725, 0.0035, 0.5246], ["O", 0.982, 0.1794, 0.5756], ["O", 0.4732, 0.143, 0.4296], ["O", 0.0959, 0.2559, 0.8085], ["O", 0.3833, 0.328, 0.667], ["O", 0.3792, 0.2382, 0.8005], ["Si", 0.8477, 0.336, 0.6917], ["O", 0.0011, 0.3863, 0.7044], ["O", 0.9509, 0.0235, 0.9548], ["O", 0.2135, 0.3511, 0.6156], ["O", 0.9118, 0.1104, 0.7892], ["O", 0.0567, 0.62, 0.4943], ["O", 0.8889, 0.6317, 0.4448], ["B", 0.289, 0.2676, 0.6415], ["Si", 0.4797, 0.8894, 0.6447], ["Si", 0.7671, 0.9695, 0.5632], ["O", 0.0562, 0.7765, 0.8121], ["Si", 0.6257, 0.5183, 0.8245], ["O", 0.5114, 0.6326, 0.8391], ["Si", 0.5006, 0.128, 0.8071], ["Si", 0.9387, 0.7204, 0.6024], ["O", 0.946, 0.1434, 0.8845], ["Si", 0.1076, 0.767, 0.8599], ["Si", 0.2425, 0.3291, 0.7974]]}, "structure_after_r2scan": {"lattice_angstrom": [[8.708, 4.354, 0.0], [-4.354, 8.708, 0.0], [0.0, 0.0, 31.897]], "sites_fractional": [["Si", 0.9933, 0.9966, 0.4073], ["Si", 0.2994, 0.108, 0.4188], ["Si", 0.1988, 0.3969, 0.4093], ["Si", 0.4917, 0.4958, 0.4076], ["Si", 0.412, 0.8053, 0.4073], ["Si", 0.7016, 0.9001, 0.4075], ["Si", 0.6101, 0.1999, 0.4066], ["Si", 0.901, 0.2989, 0.4077], ["Si", 0.7773, 0.5915, 0.4095], ["Si", 0.133, 0.7108, 0.405], ["C", 0.2503, 0.2479, 0.3776], ["C", 0.3517, 0.9553, 0.3775], ["C", 0.4501, 0.6498, 0.3748], ["C", 0.5505, 0.3499, 0.3745], ["C", 0.6558, 0.0485, 0.3737], ["C", 0.7486, 0.7458, 0.3757], ["C", 0.8472, 0.4508, 0.3757], ["C", 0.9492, 0.1492, 0.3745], ["C", 0.0473, 0.8446, 0.3753], ["C", 0.1491, 0.5502, 0.3766], ["Si", 0.1022, 0.1991, 0.3423], ["Si", 0.2045, 0.9032, 0.3421], ["Si", 0.302, 0.6006, 0.3406], ["Si", 0.3988, 0.2972, 0.3422], ["Si", 0.4999, 0.002, 0.342], ["Si", 0.5996, 0.6993, 0.3407], ["Si", 0.6988, 0.4, 0.3408], ["Si", 0.8016, 0.0999, 0.3403], ["Si", 0.898, 0.7957, 0.3412], ["Si", 0.9973, 0.5013, 0.3417], ["C", 0.15, 0.05, 0.3071], ["C", 0.45, 0.15, 0.3071], ["C", 0.35, 0.45, 0.3071], ["C", 0.65, 0.55, 0.3071], ["C", 0.55, 0.85, 0.3071], ["C", 0.85, 0.95, 0.3071], ["C", 0.75, 0.25, 0.3071], ["C", 0.05, 0.35, 0.3071], ["C", 0.95, 0.65, 0.3071], ["C", 0.25, 0.75, 0.3071], ["Si", 0.0, 0.0, 0.273], ["Si", 0.3, 0.1, 0.273], ["Si", 0.2, 0.4, 0.273], ["Si", 0.5, 0.5, 0.273], ["Si", 0.4, 0.8, 0.273], ["Si", 0.7, 0.9, 0.273], ["Si", 0.6, 0.2, 0.273], ["Si", 0.9, 0.3, 0.273], ["Si", 0.8, 0.6, 0.273], ["Si", 0.1, 0.7, 0.273], ["C", 0.25, 0.25, 0.2389], ["C", 0.35, 0.95, 0.2389], ["C", 0.45, 0.65, 0.2389], ["C", 0.55, 0.35, 0.2389], ["C", 0.65, 0.05, 0.2389], ["C", 0.75, 0.75, 0.2389], ["C", 0.85, 0.45, 0.2389], ["C", 0.95, 0.15, 0.2389], ["C", 0.05, 0.85, 0.2389], ["C", 0.15, 0.55, 0.2389], ["Si", 0.1, 0.2, 0.2048], ["Si", 0.2, 0.9, 0.2048], ["Si", 0.3, 0.6, 0.2048], ["Si", 0.4, 0.3, 0.2048], ["Si", 0.5, 1.0, 0.2048], ["Si", 0.6, 0.7, 0.2048], ["Si", 0.7, 0.4, 0.2048], ["Si", 0.8, 0.1, 0.2048], ["Si", 0.9, 0.8, 0.2048], ["Si", 1.0, 0.5, 0.2048], ["C", 0.15, 0.05, 0.1706], ["C", 0.45, 0.15, 0.1706], ["C", 0.35, 0.45, 0.1706], ["C", 0.65, 0.55, 0.1706], ["C", 0.55, 0.85, 0.1706], ["C", 0.85, 0.95, 0.1706], ["C", 0.75, 0.25, 0.1706], ["C", 0.05, 0.35, 0.1706], ["C", 0.95, 0.65, 0.1706], ["C", 0.25, 0.75, 0.1706], ["Si", 0.0, 0.0, 0.1365], ["Si", 0.3, 0.1, 0.1365], ["Si", 0.2, 0.4, 0.1365], ["Si", 0.5, 0.5, 0.1365], ["Si", 0.4, 0.8, 0.1365], ["Si", 0.7, 0.9, 0.1365], ["Si", 0.6, 0.2, 0.1365], ["Si", 0.9, 0.3, 0.1365], ["Si", 0.8, 0.6, 0.1365], ["Si", 0.1, 0.7, 0.1365], ["C", 0.25, 0.25, 0.1024], ["C", 0.35, 0.95, 0.1024], ["C", 0.45, 0.65, 0.1024], ["C", 0.55, 0.35, 0.1024], ["C", 0.65, 0.05, 0.1024], ["C", 0.75, 0.75, 0.1024], ["C", 0.85, 0.45, 0.1024], ["C", 0.95, 0.15, 0.1024], ["C", 0.05, 0.85, 0.1024], ["C", 0.15, 0.55, 0.1024], ["Si", 0.0971, 0.1981, 0.0673], ["Si", 0.1994, 0.8993, 0.0685], ["Si", 0.3003, 0.5991, 0.0696], ["Si", 0.4025, 0.2985, 0.0671], ["Si", 0.5, 0.0068, 0.0675], ["Si", 0.5981, 0.7038, 0.0698], ["Si", 0.7001, 0.3997, 0.0664], ["Si", 0.8018, 0.1043, 0.0656], ["Si", 0.9005, 0.8001, 0.0696], ["Si", 0.9993, 0.4984, 0.0694], ["C", 0.1458, 0.0452, 0.0321], ["C", 0.4553, 0.1537, 0.0312], ["C", 0.348, 0.4521, 0.0359], ["C", 0.6466, 0.5591, 0.0354], ["C", 0.5483, 0.8517, 0.0359], ["C", 0.8535, 0.9451, 0.0337], ["C", 0.7548, 0.2548, 0.0271], ["C", 0.0487, 0.352, 0.0345], ["C", 0.9485, 0.6503, 0.036], ["C", 0.2508, 0.7472, 0.0361], ["Si", 0.0084, 0.9626, 0.9985], ["Si", 0.3024, 0.0993, 0.0015], ["Si", 0.2025, 0.3944, 0.0027], ["Si", 0.4931, 0.5112, 0.0032], ["Si", 0.3973, 0.8041, 0.0029], ["Si", 0.6942, 0.91, 0.0046], ["Si", 0.6097, 0.2137, 0.9854], ["Si", 0.902, 0.3339, 0.997], ["Si", 0.7951, 0.61, 0.0042], ["Si", 0.1066, 0.6812, 0.004], ["O", 0.848, 0.9456, 0.4314], ["O", 0.4707, 0.7772, 0.561], ["O", 0.1766, 0.0639, 0.5385], ["Si", 0.4375, 0.678, 0.8798], ["O", 0.5526, 0.7692, 0.9072], ["O", 0.6281, 0.3865, 0.8565], ["O", 0.7895, 0.1002, 0.5997], ["Si", 0.6723, 0.5547, 0.7286], ["O", 0.1601, 0.3477, 0.8994], ["Si", 0.7996, 0.513, 0.5621], ["O", 0.0462, 0.7301, 0.6489], ["O", 0.7375, 0.7651, 0.9728], ["Si", 0.5764, 0.2574, 0.8871], ["Si", 0.3105, 0.1295, 0.5162], ["O", 0.1522, 0.5399, 0.9784], ["O", 0.5278, 0.9992, 0.605], ["O", 0.482, 0.9893, 0.7879], ["Si", 0.3076, 0.4038, 0.8838], ["O", 0.05, 0.8199, 0.7304], ["Si", 0.421, 0.5037, 0.6666], ["O", 0.7554, 0.2506, 0.4315], ["O", 0.2997, 0.142, 0.6423], ["O", 0.1141, 0.9822, 0.6693], ["B", 0.1033, 0.1245, 0.7953], ["O", 0.7168, 0.7151, 0.7286], ["Si", 0.8289, 0.1126, 0.7636], ["O", 0.6447, 0.5694, 0.5676], ["O", 0.8521, 0.5577, 0.5153], ["O", 0.629, 0.5001, 0.7751], ["O", 0.8038, 0.5766, 0.8304], ["O", 0.1057, 0.71, 0.568], ["Si", 0.3328, 0.9695, 0.7656], ["O", 0.3478, 0.9482, 0.978], ["Si", 0.1847, 0.4764, 0.7226], ["O", 0.2932, 0.3845, 0.7486], ["O", 0.2672, 0.754, 0.4325], ["O", 0.3221, 0.0483, 0.7208], ["O", 0.3104, 0.5453, 0.5423], ["O", 0.8918, 0.5824, 0.5985], ["O", 0.2506, 0.248, 0.979], ["O", 0.8674, 0.2036, 0.723], ["O", 0.3458, 0.4511, 0.4322], ["O", 0.5842, 0.1206, 0.857], ["O", 0.8404, 0.4799, 0.9768], ["O", 0.2986, 0.44, 0.8337], ["O", 0.4352, 0.5694, 0.6201], ["Si", 0.2762, 0.0142, 0.6731], ["Si", 0.9467, 0.9929, 0.9056], ["O", 0.6846, 0.9331, 0.5416], ["O", 0.0665, 0.8978, 0.8858], ["O", 0.6503, 0.2292, 0.9314], ["Si", 0.2599, 0.3921, 0.5614], ["O", 0.6944, 0.1776, 0.786], ["B", 0.0494, 0.098, 0.5514], ["O", 0.3458, 0.275, 0.5385], ["O", 0.0462, 0.6315, 0.8749], ["O", 0.887, 0.3045, 0.6471], ["O", 0.3028, 0.8059, 0.76], ["O", 0.4468, 0.6585, 0.9798], ["O", 0.272, 0.5467, 0.6853], ["O", 0.0993, 0.4328, 0.5491], ["Si", 0.1489, 0.5898, 0.5362], ["Si", 0.8942, 0.5638, 0.873], ["O", 0.6047, 0.9393, 0.6889], ["O", 0.7962, 0.6394, 0.9073], ["Si", 0.7154, 0.777, 0.9182], ["O", 0.5376, 0.3753, 0.9784], ["O", 0.633, 0.5438, 0.433], ["O", 0.0468, 0.3528, 0.432], ["O", 0.2798, 0.1645, 0.4687], ["B", 0.939, 0.6007, 0.4848], ["O", 0.4125, 0.2811, 0.8941], ["Si", 0.8789, 0.2407, 0.6007], ["O", 0.798, 0.9108, 0.9016], ["Si", 0.0042, 0.2922, 0.9051], ["O", 0.797, 0.4625, 0.71], ["O", 0.1365, 0.0315, 0.429], ["O", 0.0598, 0.8146, 0.9773], ["O", 0.6066, 0.7589, 0.6298], ["O", 0.2037, 0.0259, 0.793], ["O", 0.5568, 0.8494, 0.4321], ["Si", 0.0189, 0.8534, 0.682], ["O", 0.5422, 0.5469, 0.6976], ["O", 0.1312, 0.5869, 0.7563], ["O", 0.3665, 0.8831, 0.6575], ["O", 0.3739, 0.5436, 0.9038], ["O", 0.8062, 0.3497, 0.5691], ["Si", 0.7366, 0.8708, 0.7124], ["O", 0.7783, 0.9595, 0.7526], ["Si", 0.1461, 0.7482, 0.7651], ["Si", 0.5375, 0.6641, 0.5928], ["O", 0.6492, 0.0391, 0.9774], ["O", 0.8869, 0.8489, 0.5914], ["O", 0.8586, 0.8878, 0.6786], ["O", 0.2978, 0.7645, 0.8681], ["O", 0.9386, 0.0303, 0.5343], ["O", 0.9063, 0.404, 0.8836], ["O", 0.9726, 0.2796, 0.9544], ["Si", 0.5256, 0.9357, 0.5574], ["O", 0.4355, 0.0233, 0.525], ["O", 0.0296, 0.1925, 0.583], ["O", 0.4744, 0.1452, 0.4291], ["O", 0.1445, 0.2556, 0.803], ["O", 0.428, 0.3362, 0.663], ["O", 0.4309, 0.2398, 0.799], ["Si", 0.9006, 0.3408, 0.6963], ["O", 0.058, 0.3873, 0.705], ["O", 0.9622, 0.0283, 0.9547], ["O", 0.2622, 0.3577, 0.6104], ["O", 0.967, 0.0953, 0.7915], ["O", 0.078, 0.6238, 0.4906], ["O", 0.8961, 0.6301, 0.4447], ["B", 0.3316, 0.2757, 0.6382], ["Si", 0.529, 0.8977, 0.6457], ["Si", 0.8214, 0.9771, 0.5666], ["O", 0.0938, 0.7798, 0.8117], ["Si", 0.6459, 0.5192, 0.8255], ["O", 0.5303, 0.6315, 0.8399], ["Si", 0.551, 0.1289, 0.8073], ["Si", 0.9827, 0.7198, 0.6022], ["O", 0.9658, 0.1436, 0.8841], ["Si", 0.1309, 0.7687, 0.8607], ["Si", 0.2934, 0.3292, 0.796]]}, "definitions": "The barrier for holes is the channel's valence edge less the insulator's, and that for electrons is the insulator's conduction edge less the channel's. By our own rule, the glass's valence edge passes over one filled level for every 20 anions, which in oxides usually puts it 0.2 to 0.7 eV under the highest, and with nitrogen can put it further. Its conduction edge passes over up to as many empty levels that are spread over fewer than ten atoms.", "run_times": ["r²SCAN and HSE06 on the channel's crystal in our DFT code (8 atoms): 9 s on 16 vCPUs (AMD EPYC).", "melt, quench and vibrations of the glass with PET-MAD, 6 runs (118 atoms): 2,269 to 2,342 s each on 4 vCPUs (AMD EPYC).", "r²SCAN relaxation of the glass in our DFT code, 6 runs (118 atoms): 123 to 298 s each on 16 vCPUs (AMD EPYC).", "levels of the glass in our DFT code, once with HSE06 and twice with dielectric-dependent PBE0, 6 runs (118 atoms): 240 to 403 s each on 16 vCPUs (AMD EPYC, Intel Xeon).", "melt and quench of the insulator on the channel with PET-MAD, 10 runs (253 atoms): 647 to 1,498 s each on 16 vCPUs (AMD EPYC, Intel Xeon).", "r²SCAN relaxation of the stack in our DFT code, 10 runs (253 atoms): 77 to 260 s each on 16 vCPUs (AMD EPYC, Intel Xeon)."]}